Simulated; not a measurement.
{"formula": "La3Mg3Ni2", "space_group": "C2/m", "property": "electric field gradients and quadrupole couplings", "method": {"name": "r²SCAN", "program": "our DFT code", "known_error": "In our tests on 74 crystals, 83 quadrupole couplings of various elements lay typically 10% from the measured ones, and within 25% four times in five, though small ones can be far off."}, "notes": ["The gradients are for atoms at rest. Vzz is the tensor's principal value of largest size. A coupling is the size of eQVzz/h, for the isotope's tabulated quadrupole moment Q (Stone, IAEA, INDC(NDS)-0833, 2021). A site's number counts its element's sites in the structure's order.", "The gradient at Ni is less sure than the known error says. In our repeats of gradients over 0.3 × 10²¹ V/m² that passed our other checks, our DFT code's and VASP's sizes differed by over a quarter at 17 of 48 sites of Ni and 12 of 44 of Ir, against 4% of all others."], "caution": "Some of these results are doubtful; see the notes after them.", "values": {"sites": {"La1": {"Vzz_1e21_V_per_m2": -7.75, "asymmetry": 0.86, "Vzz_axis": "along b", "isotope": "139La", "quadrupole_coupling_size_MHz": 38.6, "highest_NQR_line_MHz": 7.61}, "La2": {"Vzz_1e21_V_per_m2": 7.2, "asymmetry": 0.93, "Vzz_axis": "at 73° to its shortest bond (to Ni)", "isotope": "139La", "quadrupole_coupling_size_MHz": 35.9, "highest_NQR_line_MHz": 6.98}, "Mg1": {"Vzz_1e21_V_per_m2": -0.47, "asymmetry": 0.51, "isotope": "25Mg", "quadrupole_coupling_size_MHz": 2.28, "highest_NQR_line_MHz": 0.653}, "Mg2": {"Vzz_1e21_V_per_m2": 1.63, "asymmetry": 0.46, "isotope": "25Mg", "quadrupole_coupling_size_MHz": 7.87, "highest_NQR_line_MHz": 2.27}, "Ni": {"Vzz_1e21_V_per_m2": 9.99, "asymmetry": 0.17, "isotope": "61Ni", "quadrupole_coupling_size_MHz": 39.1, "highest_NQR_line_MHz": 19.7}}}, "structure": {"cell": {"a": 17.125, "b": 4.629, "c": 5.166, "beta": 99.55}, "sites": [["La", "2a", 0, 0, 0], ["La", "4i", 0.1703, 0, 0.5868], ["Mg", "2d", 0, 0.5, 0.5], ["Mg", "4i", 0.3571, 0, 0.9429], ["Ni", "4i", 0.2182, 0, 0.1075]], "relaxed_in": "r²SCAN", "starting_structure": "a calculated one from the Alexandria database"}, "ground_state": {"method": "r²SCAN", "program": "our DFT code", "energy_above_hull_meV_per_atom": 22, "magnetic_order": "none"}, "notes_on_the_results": {"notes": ["At Mg1, Mg2 and Ni, a coarser mesh of k-points may change the gradient by up to a quarter, or by 0.04 × 10²¹ V/m² where it is small.", "Where the asymmetry is near 1, Vzz's sign and axis say little."]}, "run_times": {"this_property": ["Our DFT code, r²SCAN single point with electric field gradients, 2 runs (8 atoms): 22 s (972 k-points) and 39 s (2,080 k-points) on 16 vCPUs (AMD EPYC)."]}}